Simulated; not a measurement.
{"formula": "La3CuSiSe7", "space_group": "P6_3", "property": "Pockels effect", "method": {"name": "r²SCAN perturbation theory for χ⁽²⁾, the Raman tensors and the Born charges, and r²SCAN+rVV10 finite displacements for the vibrations at Γ, in a clamped cell at 0 K and at low optical frequency", "program": "The DFT code, with our own scripts for combining those by Veithen, Gonze and Ghosez's formula", "known_error": "In our tests on ten bulk crystals with gaps over 1.5 eV in r²SCAN, a main entry was typically 16% from the measured one and 0.6 to 1.3 times it, but three or four times off against films of AlN and GaN, and other entries were rougher."}, "notes": ["r is in Voigt's notation, with x along a and z along c. Symmetry gives the entries that aren't listed, and all change sign in the inverted crystal.", "Each largest value is over all polarisations of the light and directions of the field. The field's sense, which isn't given, is the one that makes r positive, and its parts' signs follow that.", "A field E changes the refractive index n by −n³rE/2.", "Copper's filled 3d levels lie too high in r²SCAN, which often makes the gap far too narrow, so the electrons' response may be several times too large.", "The remaining notes are on the crystal's structure and ground state.", "r²SCAN+rVV10 puts Cu's and Ag's filled d levels too high, so such a compound's gap is typically 0.6 to 1.1 eV too narrow, and can close."], "values": {"largest_r_pm_per_V": 0.73, "largest_n3r_pm_per_V": 14.8, "largest_n3r_over_the_permittivity_along_the_field_pm_per_V": 0.96, "of_the_largest_r": {"light_polarised": "at θ = 18° from z, at any φ", "field": "at θ = 18° from z and at the light's φ plus 15°", "electrons_part_pm_per_V": 0.03, "ions_part_pm_per_V": 0.7, "clamped_permittivity_along_the_field": 15.5, "vibrations_that_give_most": [{"frequency_cm-1": 126, "part_pm_per_V": 0.5, "kinetic_energy": "50% on Se and 40% on La"}, {"frequency_cm-1": 45, "part_pm_per_V": 0.25, "kinetic_energy": "65% on La and 33% on Se"}, {"frequency_cm-1": 171, "part_pm_per_V": -0.17, "kinetic_energy": "95% on Se"}]}, "r_pm_per_V": {"r33": -0.73, "r13": -0.38, "r51": -0.38, "r41": 0.1}, "electrons_parts_pm_per_V": {"r33": 0.08, "r13": -0.37, "r51": -0.39, "r41": 0.0}, "ions_parts_pm_per_V": {"r33": -0.82, "r13": -0.01, "r51": 0.01, "r41": 0.1}, "refractive_indices_for_light_polarised": {"across c": 2.772, "along c": 2.711}}, "structure": {"cell": {"a": 10.713, "c": 6.099}, "sites": [["La", "6c", 0.1281, 0.3565, 0], ["Cu", "2a", 0, 0, 0.4748], ["Si", "2b", "1/3", "2/3", 0.5874], ["Se", "2b", "1/3", "2/3", 0.2191], ["Se", "6c", 0.0899, 0.2516, 0.4855], ["Se", "6c", 0.1079, 0.5837, 0.7292]], "relaxed_in": "r²SCAN+rVV10", "starting_structure": "a calculated one from the Materials Project"}, "ground_state": {"method": "r²SCAN+rVV10", "program": "dft", "energy_above_hull_meV_per_atom": 0, "magnetic_order": "none"}, "notes_on_the_results": {"notes": ["The electrons' response keeps r²SCAN's own gap, which is about 1.8 eV on its k-mesh, though a mesh can miss the band edges. The cell is clamped, as above its acoustic resonances, so the part that a piezoelectric strain adds is left out.", "The product n³r is largest for about the same light and field as r.", "The ratio of n³r to the clamped permittivity along the field is largest for about the same light and field as n³r. That permittivity is 15.3."]}, "run_times": {"this_property": ["r²SCAN DFPT Raman tensors and χ⁽²⁾ with their ground state (24 atoms, 36 k-points, further k-points of its own for the field's response): 10 min on 16 vCPUs (Intel Xeon).", "r²SCAN+rVV10 finite-difference Γ-point phonons with their ground state (24 atoms, 45 k-points): 12 min on 16 vCPUs (AMD EPYC).", "r²SCAN DFPT permittivity and Born charges with their ground state (24 atoms, 45 k-points, further k-points of its own for the field's response): 1.7 min on 16 vCPUs (AMD EPYC).", "Together these used 6.4 vCPU-hours."]}}